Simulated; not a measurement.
{"formula": "IrSb2", "space_group": "P2_1/c", "property": "spin–orbit splittings at the band edges", "method": {"name": "r²SCAN with spin–orbit coupling", "program": "our DFT code", "known_error": "In our tests on 11 semiconductors with no atom heavier than tellurium, r²SCAN's split-off energies were typically 5% under the measured ones (in Carrier and Wei, arXiv:cond-mat/0403409), while its gaps are usually too narrow, and its spin splittings have had only one test against measurement (Sakano et al., arXiv:1205.3005)."}, "notes": ["The bands, and so the gap, were made self-consistent with spin–orbit coupling, with no atom moved.", "The crystal has an inversion, which with time reversal keeps every level twofold, so no band's spins are split.", "Coordinates of k are in the reciprocal axes of the conventional cell."], "caution": "The crystal's structure or ground state is in some doubt; see the notes after the results.", "values": {"r²SCAN_gap_without_the_coupling_eV": 0.56, "r²SCAN_gap_with_the_coupling_eV": 0.59, "valence_top_at": "near k = (0.44, 0, −0.27)", "conduction_bottom_at": "near k = (0.05, 0, 0.18)", "valence_spin_splitting_meV": 0, "valence_spin_splitting_coefficient_α_eV_Å": 0, "conduction_spin_splitting_meV": 0, "conduction_spin_splitting_coefficient_α_eV_Å": 0}, "structure": {"cell": {"a": 6.647, "b": 6.594, "c": 6.746, "beta": 114.76}, "sites": [["Ir", "4e", 0.2287, 0.0007, 0.21], ["Sb", "4e", 0.1555, 0.6372, 0.3225], ["Sb", "4e", 0.3505, 0.1338, 0.6223]], "relaxed_in": "r²SCAN", "starting_structure": "a calculated one from the Materials Project"}, "measured": ["The measured band gap is about 0.98 eV, at high temperatures, from electrical measurements, on a polycrystal, taken here to be of the form with space group P2_1/c (Caillat, Journal of Physics and Chemistry of Solids, 1996).", "A measured gap includes the effects of vibrations and of spin–orbit coupling, which usually narrow it, and an optical one is lower again by the exciton's binding. Where the gap is indirect, a value that isn't said to be direct or indirect may be the lowest direct gap."], "ground_state": {"method": "r²SCAN", "program": "our DFT code", "energy_above_hull_meV_per_atom": 0, "magnetic_order": "none"}, "notes_on_the_results": {"notes": ["Without the coupling, neither edge is a threefold level that lies clear of the other bands, so no split-off energy is given.", "The remaining notes are on the crystal's structure and ground state.", "An estimate puts this formula's other structure higher. It rests on a stored DFT result in ABINIT's r²SCAN, shifted by a fit to the scale of our DFT code's r²SCAN. Only the shift depends on a structure that a learned potential relaxed.", "Without spin–orbit coupling, a narrow gap in r²SCAN of a compound of Sb, Te, Hg or Tl can be too wide as well as too narrow."]}, "run_times": {"this_property": ["Our DFT code, r²SCAN+SOC single point with band energies (12 atoms, 60 k-points, with a search for the band edges over many further k-points): 46 s on 16 vCPUs (AMD EPYC)."]}}